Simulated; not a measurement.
{"formula": "Ca3Mn2O7", "space_group": "Cmc2_1", "property": "electronic permittivity and Born charges", "method": {"name": "HSE06 perturbation theory, with the ions held, on the structure from r²SCAN+U (U = 1.7 eV on Mn), in its magnetic order", "program": "dft", "known_error": "In our tests of HSE06 on 15 magnetic insulators, beside four in which it gave no value or didn't finish, the electronic permittivity was typically 6% from the measured one, and no crystal's mean error was much over 10%, except in two compounds of Eu, whose values were 20 and 51% too high."}, "notes": ["The structure's stability wasn't tested in HSE06.", "The remaining notes are on the crystal's structure and ground state.", "In our tests on oxides, the gap in r²SCAN with a U missed measured ones by 0.5 eV on average, and was about as often too wide as too narrow.", "r²SCAN+U can choose the wrong magnetic order, or give one to a crystal that really has none."], "caution": "Some of these results are doubtful; see the notes after them.", "structure": {"cell": {"a": 19.328, "b": 5.244, "c": 5.243}, "sites": [["Ca", "4a", 0, 0.253, 0], ["Ca", "8b", 0.1866, 0.2562, 0.9436], ["Mn", "8b", 0.098, 0.2492, 0.4688], ["O", "4a", 0, 0.1929, 0.46], ["O", "8b", 0.0866, 0.4618, 0.7574], ["O", "8b", 0.108, 0.0373, 0.1822], ["O", "8b", 0.1955, 0.2913, 0.4743]], "relaxed_in": "r²SCAN+U (U = 1.7 eV on Mn)", "starting_structure": "a measured one from the Crystallography Open Database"}, "values": {"electronic_permittivity": null, "refractive_index": null, "principal_refractive_indices": null, "birefringence": null, "reflectance_below_the_gap": null, "electronic_polarisability_Å3_per_formula_unit": null, "electronic_permittivity_tensor": null, "born_charges_e": null}, "ground_state": {"method": "r²SCAN+U", "program": "dft", "energy_above_hull_meV_per_atom": 5, "magnetic_order": "antiferromagnetic"}, "notes_on_the_results": {"notes": ["The numbers that follow are only as calculated, and are too unsure to count as results. The response to a field didn't converge with the k-points of our usual mesh, and a run on a finer one gave no result.", "Electronic permittivity ε∞, with the ions held: 5.27 along a, 5.58 along b and 5.56 along c, with a mean of 5.47. Well below the gap and above the vibrations, the mean gives a refractive index of 2.339, and the birefringence is 0.067.", "Born charges in e, as means over directions, with their range over an element's sites: Ca +2.33 to +2.54, Mn +5.72, O −2.86 to −2.46."]}, "run_times": {"this_property": ["HSE06 single point (24 atoms, 24 k-points, spin-polarised): 53 s on 16 vCPUs (AMD EPYC).", "HSE06 DFPT permittivity and Born charges with their ground state (24 atoms, 24 k-points, spin-polarised): 34 min on 32 vCPUs (AMD EPYC).", "PBEsol+U single point (24 atoms, 36 k-points, spin-polarised): 20 s on 4 vCPUs (AMD EPYC).", "PBEsol+U single point (24 atoms, 144 k-points, spin-polarised): 27 s on 16 vCPUs (AMD EPYC).", "PBEsol+U single point with band energies, 2 runs (24 atoms, 144 k-points, spin-polarised): 36 s (bands at 30 k-points) and 63 s (bands at 92 k-points) on 16 vCPUs (AMD EPYC).", "PBEsol+U DFPT permittivity and Born charges with their ground state (24 atoms, 24 k-points, spin-polarised): 2.1 min on 16 vCPUs (AMD EPYC).", "PBEsol+U DFPT permittivity and Born charges with their ground state (24 atoms, 120 k-points, 800-point k-mesh for the field's response in a reduced basis, spin-polarised): 13 min on 32 vCPUs (AMD EPYC).", "HSE06 DFPT permittivity and Born charges with their ground state, unfinished (24 atoms, 100 k-points, spin-polarised): 10 h on 32 vCPUs (AMD EPYC).", "Together these used 361 vCPU-hours."]}}